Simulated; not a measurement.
{"series": "The residual resistivity of Ru (hcp) with Mo on sites of Ru", "what_changes": "their number", "about": "These values are gathered from the members' own records, and the series may have further members that aren't given here. A pair of members is compared in the methods that have both. The methods disagree on it if two put it in opposite orders, each by more than any stated margin, and it's otherwise too close to tell if one is within that margin. Signs are counted likewise. A percentage is null where the mean size is within the margin. Agreement between methods doesn't show that they're right.", "quantities": [{"quantity": "the residual resistivity, in µΩ·cm", "methods_and_checks": ["The Kubo–Greenwood formula on plane-wave DFT in VASP, with our own extrapolation from an added scattering rate η to none, in three random supercells of about 200 sites, with their atoms at rest after relaxations by a learned potential and then PBEsol. The cells' scatter leaves a value unsure by several per cent or more, in all the methods alike, so close members' order is unsure. We didn't calculate whether a crystal would hold so much disorder. We compared about 680 of our results with about 3 defects for each 100 sites, in PBEsol, with the dilute limit by another method and program, which they needn't match exactly. In hosts with ample carriers, about 530 defects with no spin gave a median of 0.99 times that limit, with four fifths between 0.78 and 1.22 times, and all between 0.3 and 2.5. Another 70 weak scatterers, whose limit is under 5 µΩ·cm, gave 0.8 to 2.3 times, and 34 that were run with spin 0.2 to 1.9. In semimetals and other hosts with few carriers, 46 gave 0.1 to 3.3 times. That leaves out the cases that we call unresolved and ten whose guests lay in another place, and no larger amount was compared. The functionals share these errors, so their spread is no bound on them. This method narrowly passed its lab check on crystals. r²SCAN (or PBEsol, for three with moments) was off by a factor of 1.32 on average, where our limit for passing is 1.35, against the measured residual resistivities of 21 crystals with 2 to 26% of vacancies or solutes. It gave 0.6 to 1.3 times the measured value, but 3.5 times for one nitride whose perfect crystal is unstable. It put in the right order all ten pairs that differ only in amount, and whose measured values differ by over 20%. None had interstitials or exchanged atoms, and none was of NiAl, TiN, Ru, Mo, Rh or Ir."], "members": [{"member": "3.1 for each 100 of all its sites", "r²SCAN": 3.6, "PBEsol": 3.5, "LDA": 3.5}, {"member": "6.2 for each 100 of all its sites", "r²SCAN": 7.4, "PBEsol": 7.1, "LDA": 7.0}, {"member": "12.0 for each 100 of all its sites", "r²SCAN": 15.0, "PBEsol": 14.5, "LDA": 14.8}], "agreement": {"margin": 2.0, "all methods": {"on_each_member's_sign": {"agree": 3, "disagree": 0}, "on_each_pair's_order": {"agree": 3, "disagree": 0}}, "PBEsol against r²SCAN": {"on_each_member's_sign": {"agree": 3, "disagree": 0}, "on_each_pair's_order": {"agree": 3, "disagree": 0}, "mean_difference": -0.3, "mean_absolute_difference_as_percent_of_the_mean_size": 3.5, "mean_absolute_difference_in_changes_between_members_as_percent_of_their_mean_size": 3.5}, "LDA against r²SCAN": {"on_each_member's_sign": {"agree": 3, "disagree": 0}, "on_each_pair's_order": {"agree": 3, "disagree": 0}, "mean_difference": -0.233, "mean_absolute_difference_as_percent_of_the_mean_size": 2.7, "mean_absolute_difference_in_changes_between_members_as_percent_of_their_mean_size": 2.6}}}]}